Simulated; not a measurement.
{"formula": "Cs2TeO2F4", "space_group": "C2/m", "property": "orbital make-up of the electronic states", "method": {"name": "r²SCAN, with Löwdin's projections of the states", "program": "our DFT code", "known_error": "In our tests on 61 crystals, our DFT code and VASP agreed within 0.05 eV on a centre and 1 point on a share nine times in ten, but another choice of orbitals often changes a share by 10 to 60% of itself, and typically moves a centre by 0.1 eV, or by 0.3 for an early metal's d and 0.7 for a metal's p."}, "notes": ["Our DFT code projects the states on free atoms' orbitals, made orthogonal by Löwdin's method, and our own script averages over energy, so counts and shares are approximate.", "A shell's centre is the mean energy of the middle 80% of its filled states, over all its element's atoms, and its marks are the means around their 10% and 90% points. Its count includes its share of the bonds, so a formally empty shell has one too.", "What a shell has below the lowest energy that is counted, as in the 2s bands of N, O and F, is left out, so its count can be short.", "Energies are from the valence-band top, and states are counted down to −12 eV, or −17 for Cs 5p and Te 5s. A shell may have gaps between its marks, so its centre is a mean and needn't be a level. Weight in a distant band can pull a mark far out, and the centre too.", "The shares of the highest filled and the lowest empty state are means over any states that are degenerate with them. Those within 0.3 eV can differ, since a flatter band nearby can outweigh that state.", "The rest of the states lies in shells that aren't named, such as most elements' outer s, or in no orbital, as between the atoms. Most metals' empty p shells aren't projected on, so their neighbours' counts and shares take in part of that weight.", "The empty d shell of Cs isn't projected on, so the other atoms' shares take in part of that weight.", "These states are calculated without spin–orbit coupling, which would split Cs 5p and Te 5p.", "The remaining notes are on the crystal's structure and ground state.", "The gap in r²SCAN is typically 20 to 30% too narrow, by our tests."], "values": {"filled_shells": {"Cs 5p": {"electrons_per_atom": 6.0, "centre_eV": -5.74, "lower_mark_eV": -6.3, "upper_mark_eV": -4.6}, "Te 5s": {"electrons_per_atom": 0.7, "centre_eV": -9.1, "lower_mark_eV": -9.2, "upper_mark_eV": -5.3}, "Te 5p": {"electrons_per_atom": 1.2, "centre_eV": -5.32, "lower_mark_eV": -6.5, "upper_mark_eV": -1.4}, "O 2p": {"electrons_per_atom": 5.0, "centre_eV": -0.95, "lower_mark_eV": -4.0, "upper_mark_eV": -0.1}, "F 2p": {"electrons_per_atom": 5.6, "centre_eV": -3.62, "lower_mark_eV": -6.2, "upper_mark_eV": -2.3}}, "shares_within_0.3_eV_of_the_valence_band_top_percent": {"O 2p": 89, "F 2p": 8, "the rest": 3}, "shares_within_0.3_eV_of_the_conduction_band_bottom_percent": {"O 2p": 31, "Te 5s": 26, "F 2p": 14, "the rest": 30}, "shares_of_the_highest_filled_state_percent": {"O 2p": 88, "F 2p": 8, "the rest": 4}, "shares_of_the_lowest_empty_state_percent": {"O 2p": 28, "Te 5s": 22, "F 2p": 12, "the rest": 38}}, "structure": {"cell": {"a": 10.972, "b": 6.29, "c": 5.059, "beta": 92.74}, "sites": [["Cs", "4i", 0.3234, 0, 0.6924], ["Te", "2a", 0, 0, 0], ["O", "4i", 0.1433, 0, 0.19], ["F", "8j", 0.0637, 0.2249, 0.7773]], "relaxed_in": "r²SCAN", "starting_structure": "a calculated one, made by putting other elements into a structure from the Materials Project or the Crystallography Open Database and relaxing it with the learned potential PET-OMat"}, "ground_state": {"method": "r²SCAN", "program": "our DFT code", "energy_above_hull_meV_per_atom": 0, "magnetic_order": "none"}, "notes_on_the_results": {"notes": ["The highest energy at which Cs 5p holds most of the states is −5.21 eV, and the next band begins 0.85 eV above that."]}, "run_times": {"this_property": ["Our DFT code, r²SCAN single point with density of states (9 atoms, 5×5×5 k-mesh, 1,100-point k-mesh for the density of states): 28 s on 16 vCPUs (Intel Xeon)."]}}